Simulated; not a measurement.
{"material": "amorphous Pb₅₀Ta₅₀ oxide", "nominal_atomic_percent": {"O": 63.64, "Pb": 18.18, "Ta": 18.18}, "how_its_cells_were_made": "The learned potential PET-MAD-S 1.6 cooled 6 melts of about 99 atoms (starting temperature 4300 to 4500 K) at 94 to 99 K/ps, with its pressure corrected to DFT's, to 45% of their starting temperature, and then to 300 K in a few ps. VASP, in r²SCAN+rVV10 without spin, then relaxed each glass's atoms and volume at 0 K. Springs kept the hot anions from pairing. So fast a quench leaves more disorder than a real glass has, and the composition may really crystallise or unmix.", "cell": "Number 5 of 6. One cell's values scatter about the glass's.", "atoms_in_the_cell": {"O": 63, "Pb": 18, "Ta": 18}, "structure": {"method": "A learned potential's quench, last relaxed in r²SCAN+rVV10 by our DFT code.", "cubic_cell_side_angstrom": 11.821, "positions_angstrom": {"O": [[7.83, 11.2, 5.17], [2.29, 9.9, 4.17], [1.9, 3.74, 3.31], [6.64, 10.1, 2.32], [10.31, 11.28, 7.94], [8.99, 1.38, 6.53], [1.43, 11.18, 0.84], [7.92, 0.5, 9.36], [11.3, 11.57, 10.52], [10.29, 9.88, 5.05], [0.16, 10.61, 2.9], [6.65, 2.05, 3.89], [4.99, 1.29, 9.71], [3.13, 4.2, 9.35], [7.81, 4.16, 6.51], [0.18, 1.41, 8.23], [10.38, 9.61, 0.61], [7.58, 4.91, 3.35], [4.31, 5.55, 3.86], [3.23, 2.29, 11.6], [11.21, 3.96, 7.18], [4.38, 7.02, 11.17], [0.81, 2.66, 1.0], [5.66, 6.06, 1.62], [8.37, 9.92, 7.17], [3.02, 1.06, 2.22], [9.68, 4.75, 9.44], [10.35, 4.43, 2.51], [5.43, 9.53, 5.38], [6.13, 10.0, 8.33], [2.82, 8.6, 7.62], [7.09, 5.58, 10.6], [0.63, 6.75, 7.45], [4.36, 3.29, 2.53], [3.73, 10.17, 2.04], [3.83, 2.07, 4.67], [6.11, 10.86, 10.89], [2.88, 2.21, 7.39], [1.59, 0.35, 4.36], [5.92, 0.35, 7.1], [0.19, 9.36, 8.94], [2.75, 4.75, 0.66], [9.8, 6.76, 7.89], [4.96, 3.98, 5.9], [4.83, 11.65, 4.03], [7.77, 7.44, 3.34], [5.07, 7.98, 3.36], [0.56, 8.58, 5.5], [5.54, 3.79, 8.29], [7.15, 6.44, 8.01], [4.25, 5.95, 7.54], [2.13, 11.61, 9.48], [8.94, 6.44, 1.05], [9.03, 7.64, 10.36], [11.13, 0.3, 5.36], [1.0, 10.69, 6.88], [9.93, 6.09, 4.75], [10.41, 0.69, 1.35], [2.46, 4.44, 5.99], [6.21, 6.36, 5.46], [0.5, 5.17, 9.71], [10.67, 7.44, 2.69], [5.64, 0.98, 1.38]], "Pb": [[3.88, 7.41, 5.77], [3.44, 6.75, 1.34], [8.64, 7.47, 6.04], [5.13, 3.49, 10.64], [10.77, 7.31, 0.19], [9.09, 10.02, 9.43], [9.6, 2.08, 8.55], [6.53, 7.42, 11.81], [3.5, 0.29, 6.12], [3.0, 6.65, 9.49], [11.36, 2.41, 2.77], [9.28, 9.34, 2.92], [8.5, 2.92, 4.78], [0.23, 6.56, 4.29], [0.68, 2.32, 6.17], [1.28, 3.01, 10.2], [3.66, 0.02, 11.41], [7.38, 11.65, 0.75]], "Ta": [[6.29, 5.06, 6.94], [2.6, 3.08, 1.43], [6.2, 6.3, 3.42], [11.21, 5.45, 8.25], [2.17, 11.22, 2.71], [5.1, 1.55, 3.1], [5.13, 9.86, 3.29], [0.49, 11.41, 8.79], [3.69, 3.89, 7.52], [1.03, 8.63, 7.4], [8.42, 6.15, 9.45], [11.37, 11.19, 0.57], [3.47, 3.94, 4.4], [6.58, 10.52, 6.5], [9.24, 5.87, 2.83], [6.18, 11.76, 9.23], [0.41, 10.52, 4.85], [9.52, 11.38, 6.18]]}}, "density": {"method": "The volume that VASP's r²SCAN+rVV10 gave after the learned potential's quench.", "known_error": "It was 4% from the measured density (root mean square) in 45 oxide glasses and dense films.", "g_per_cm3": 8.04}, "thermal_conductivity": {"method": "Calculated by the harmonic theory of Allen and Feldman, in r²SCAN+rVV10 without spin, by our plane-wave PAW DFT code. That relaxed the cell's atoms again at its volume, to 0.003 eV/Å, and found its force constants by perturbation theory, at 500 eV and Γ. They were interpolated to 4×4×4 wavevectors, with the long-ranged forces of the Born charges. A mode's diffusivity sums its couplings to the others by the heat flux, and we gave that sum's delta function a Gaussian's standard deviation of 0.89 meV, which is four spacings of the lower half of the modes. The modes have Bose–Einstein statistics, and the structure is frozen at every temperature. Anharmonicity, the long free paths of sound waves, any electrons' heat and a film's interfaces are left out.", "known_error": "It usually reads low, and it failed its check on films. For about 55 bulk oxide glasses at room temperature, it gave a median 0.8 of the measured value, and 0.65 to 1.1 for eight in ten. About a quarter of those were measured as diffusivities, which we multiplied by our own heat capacities. For 19 oxide and nitride films the median was 0.8 too, but that range was 0.5 to 1.6, and it predicted the changes between one laboratory's films no better than assuming none. In–Zn and In–Ga–Zn oxides read 0.45 to 0.75, and no oxide of Hf or Zr could be checked. Other temperatures are nearly unchecked, and the cold values can be much lower still, as Si₃N₄'s was at 100 K.", "cautions": ["Some of these results are doubtful; see the notes after them."], "at_300_k_w_per_m_k": 0.431, "along_x_y_and_z_at_300_k_w_per_m_k": [0.445, 0.395, 0.452], "by_temperature_w_per_m_k": {"100 K": 0.244, "150 K": 0.313, "200 K": 0.364, "250 K": 0.403, "300 K": 0.431, "400 K": 0.466, "500 K": 0.487, "600 K": 0.499}, "notes_on_the_results": {"cautions": ["In this cell, some interpolated modes away from Γ are imaginary, and are left out."]}}, "dielectric_response": {"method": "Perturbation theory in r²SCAN+rVV10 by our DFT code, on a shifted 2×2×2 mesh, with the ions' part from the harmonic modes at Γ. One soft mode can dominate that part in a cell.", "known_error": "These weren't themselves checked against measurements. In 356 oxide cells both constants were a median 2% above those of a method in VASP, whose static constant erred by about 25% against measured oxides. That one was 1.6 to 1.8 times too high for five of nine films with much La or Zr, and only 0.4 to 0.6 of the four highest measured constants, those of Nb₂O₅, SrTa₂O₆, LaLuO₃ and a bismuth borate.", "electronic_dielectric_constant": 4.41, "static_dielectric_constant": 21.3, "mean_born_charges_e": {"O": -2.47, "Pb": 3.12, "Ta": 5.51}}, "run_times": ["r²SCAN+rVV10 relaxation, perturbation theory with a field and Allen–Feldman sums in our DFT code (99 atoms): 706 s on 16 vCPUs (AMD EPYC)."]}